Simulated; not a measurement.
{"formula": "Cu6TaO8", "space_group": "I422", "property": "relaxed structure and formation energy", "method": {"name": "r²SCAN", "program": "dft", "known_error": "On oxides and halides in our tests, it missed measured formation enthalpies by 0.07 eV per atom and volumes by 1% on average. Its competing phases and elements may have used any of our builds. Put on one zero, their energies agreed within 0.13 meV per atom in nine of ten, but about one magnetic run in fifty ended in another state."}, "notes": ["A learned potential took the relaxation's first steps, and DFT finished it. No distortion of lower symmetry was looked for, except any that an order of spins or orbitals brings, so the crystal may be unstable against one.", "The values with spin–orbit coupling rest on a further run, with no atom moved and the spins started along c. All the others leave it out.", "The hull is built from a list of measured and predicted phases of these elements, in the same method. Most of those were relaxed by a learned potential and then loosely by DFT, which in a few left the potential's cell as it was.", "In our tests the cohesive energies of 22 transition metals missed by 0.4 eV per atom on average, and a compound carries its elements' errors in proportion.", "The states at the Fermi level are averaged over about 0.1 eV.", "A label such as Cu1 counts that element's sites, in the structure's order.", "The formation energy is relative to fcc Cu, bcc Ta and O₂ molecules.", "r²SCAN binds monovalent Cu in oxides too weakly against divalent Cu and the metal, by about 0.1 eV for each Cu atom in our test against measurement. So it makes Cu₂O unstable against CuO and Cu, though the real one is stable.", "Without a U, r²SCAN can turn an insulating oxide or halide with moments into a metal.", "r²SCAN can give a metal moments that are too large, or that the real one lacks, and can choose the wrong order."], "structure": {"cell": {"a": 6.443, "c": 9.178}, "sites": [["Cu", "4c", 0, 0.5, 0], ["Cu", "8j", 0.267, 0.767, 0.25], ["Ta", "2a", 0, 0, 0], ["O", "16k", 0.0208, 0.2701, 0.8661]], "relaxed_in": "r²SCAN", "before_relaxation": {"source": "a calculated one from the Alexandria database", "space_group": "Fm-3m", "cell": {"a": 9.239}, "sites": [["Cu", "24d", 0, 0.25, 0.25], ["Ta", "4a", 0, 0, 0], ["O", "32f", 0.1347, 0.1347, 0.1347]]}}, "values": {"formation_energy_eV_per_atom": -1.163, "energy_above_hull_meV_per_atom": 124, "cohesive_energy_eV_per_atom": 4.77, "band_gap_eV": 0.0, "states_at_fermi_level_per_eV_per_atom": 0.31, "unenhanced_sommerfeld_coefficient_mJ_per_K2_per_mol_of_atoms": 0.73, "density_g_per_cm3": 6.02, "volume_Å3_per_atom": 12.7, "magnetic_order": "antiferromagnetic", "kind_of_order_is_decided_in_this_method": true, "net_moment_μB_per_formula_unit": 0.0, "formation_energy_with_spin_orbit_eV_per_atom": -1.162, "band_gap_with_spin_orbit_eV": 0.0, "states_at_fermi_level_with_spin_orbit_per_eV_per_atom": 0.31, "dimensions_of_bonding": 3, "is_polar": false, "nearest_neighbours_Å": {"Cu–O": 1.93, "Ta–O": 2.13}, "neighbours": {"Cu1": "4 O at 1.93 Å [CuO₄ square, angles 80 to 101°]", "Cu2": "4 O (2 at 1.93 and 2 at 1.95 Å) [CuO₄ square, angles 79 to 106°]", "Ta": "8 O at 2.13 Å [TaO₈ cube]", "O": "3 Cu (2 at 1.93 and 1 at 1.95 Å) and 1 Ta at 2.13 Å"}, "shortest_distances_of_other_pairs_Å": {"Cu–Cu": 3.13, "Cu–Ta": 3.22}, "lowest_mixture_of_other_formulas": [{"formula": "CuO", "space_group": "C2/c", "share_of_atoms": 0.733, "formation_energy_eV_per_atom": -0.771, "structure_is_from": "the Materials Project"}, {"formula": "Ta2O5", "space_group": "C2/c", "share_of_atoms": 0.233, "formation_energy_eV_per_atom": -3.09, "structure_is_by_analogy": true}, {"formula": "Cu", "share_of_atoms": 0.033}], "energy_above_that_mixture_meV_per_atom": 124}, "notes_on_the_results": {"notes": ["The crystal's relaxation began in space group Fm-3m with 15 atoms in the primitive cell, and didn't keep that symmetry.", "Through its 4 O, each Cu shares edges with 2 Ta, and corners with 8 Cu (Cu–O–Cu 107 to 120°). Through its 8 O, Ta shares edges with 12 Cu.", "Another structure of this formula, one from the Materials Project in space group Fm-3m, lies 2 meV per atom above the crystal, which counts as a tie, and has nearly the same volume.", "Its Fermi level lies about 0.3 eV above a gap of about 0.3 eV, with 2 electrons between them for every 30 atoms."]}, "run_times": {"relaxation_and_ground_state": ["The learned potential PET-MAD, first guess at the structure, which DFT may not use (15 atoms): 13 s on 4 vCPUs (AMD EPYC).", "r²SCAN single point, 9 runs (15 atoms): from 6 s (5×5×5 k-mesh, light settings) to 24 s (8×8×8 k-mesh, spin-polarised) on 4 vCPUs (AMD EPYC), summing to 1.8 min.", "r²SCAN single point, 14 runs (spin-polarised): from 15 s to 63 s (both of those: 30 atoms, 108 k-points, light settings) on 16 vCPUs (AMD EPYC), summing to 6.7 min.", "r²SCAN relaxation, 5 runs (spin-polarised): from 11 s (15 atoms, 6×6×6 k-mesh, 5 steps) to 60 s (30 atoms, 96 k-points, 7 steps) on 16 vCPUs (AMD EPYC), summing to 3.1 min.", "r²SCAN single point with band energies (30 atoms, 256 k-points, bands at 76 k-points, spin-polarised): 90 s on 16 vCPUs (AMD EPYC).", "r²SCAN single point with density of states (30 atoms, 64 k-points, 512-point k-mesh for the density of states, spin-polarised): 54 s on 16 vCPUs (AMD EPYC).", "r²SCAN+SOC single point with density of states (30 atoms, 64 k-points, 512-point k-mesh for the density of states): 1.9 min on 16 vCPUs (AMD EPYC).", "Together these used 3.9 vCPU-hours."]}}